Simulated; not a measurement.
{"formula": "PrCu3Ru4O12", "space_group": "Im-3", "property": "optical response and colour of a metal", "method": {"name": "r²SCAN+U (U = 3 eV on Cu)", "program": "our DFT code", "known_error": "In our tests on 21 metals, its reflectance near 633 nm missed the measured one by 4 percentage points in the median, but by 19 to 28 in copper, TiN and AuAl₂, and in an earlier test by 38 in VN."}, "notes": ["The spectrum is that of independent particles, without local fields or spin–orbit coupling. The free electrons' damping isn't calculated, but taken as 0.1 eV. The transitions between bands are smeared by 0.1 eV, and their lifetimes, which would smooth peaks and dips, are left out.", "A reflectance is a flat surface's at normal incidence, and the colour is that of its mirror reflection in daylight. They and ε are means over polarisations. The film is free-standing and has that mean ε, and the sunlight is AM1.5G. The sphere is far smaller than the wavelength, and a value for a range is a mean over photon energy. The dip is the lowest clear local minimum from 390 to 750 nm, and its place is only rough.", "These are the figures of the magnetic order that is given, and can change much with that order. The plasma energy and colour can be far off if the moments are false. Its magnetic order, with its orbitals, has less symmetry than the structure, and so adds to any difference between polarisations. Domains, or warmth, would average that part out. The 4f electrons of Pr are held in the core, so every transition from or to them is missing.", "The lowest plasmon is taken as the first energy at which ε₁ rises through zero with an ε₂ under 2, or under 5 if that zero is sharp. The strongest peak of energy loss can lie far higher. Over 8 eV ε₁ often grazes zero, so the plasmon can be many eV wide, and another zero could have counted. Its energy hasn't been tested against measurement.", "The remaining notes are on the crystal's structure and ground state.", "Pr is calculated as trivalent, with its 4f electrons held in the core, so their moment and levels are left out. Its PAW file is pslibrary's, regenerated with an added f projector that was set by agreement with VASP.", "r²SCAN+U can choose the wrong magnetic order, or give one to a crystal that really has none."], "caution": "The crystal's structure or ground state is in some doubt; see the notes after the results.", "structure": {"cell": {"a": 7.49}, "sites": [["Pr", "2a", 0, 0, 0], ["Cu", "6b", 0, 0.5, 0.5], ["Ru", "8c", 0.25, 0.25, 0.25], ["O", "24g", 0, 0.175, 0.3043]], "relaxed_in": "r²SCAN+U (U = 3 eV on Cu)", "starting_structure": "a calculated one from the Materials Project"}, "values": {"unscreened_plasma_energy_of_free_electrons_eV": 2.05, "lowest_plasmon_eV": 12.05, "interband_onset_eV": null, "reflectance_percent": {"450 nm": 28, "550 nm": 24, "633 nm": 18, "650 nm": 17}, "permittivity_at_633_nm": {"ε1": 5.2, "ε2": 2.6}, "dip_in_reflectance": {"wavelength_nm": 660, "reflectance_percent": 17}, "interband_ε2": {"0.5 eV": 28, "0.75 eV": 11, "1 eV": 6.1, "1.25 eV": 3.4, "1.5 eV": 4.5, "2 eV": 2.6, "3 eV": 6.5, "5 eV": 5.7}, "colour_CIELAB": {"L*": 55, "a*": -4, "b*": -8, "C*": 9}, "sunlight_absorbed_by_an_opaque_piece_percent": 68, "daylight_through_a_10_nm_film_percent": 64, "width_of_hyperbolic_range_eV": null, "absorption_of_a_small_sphere_in_water_um2_per_um3": {"400 to 700 nm": 11, "700 to 1350 nm": 15}, "mean_interband_ε2_from_800_to_2500_nm": 8.4}, "ground_state": {"method": "r²SCAN+U", "program": "our DFT code", "energy_above_hull_meV_per_atom": 18, "magnetic_order_without_4f_moments": "ferrimagnetic", "kind_of_order_is_decided_in_this_method": false}, "notes_on_the_results": {"notes": ["The mean ε₁ first rises through zero at 1.25 eV, but with an ε₂ of 3.6 that is too damped to count as a plasmon. With such a loss a zero counts only if its width is under a fifth of its energy, and this one's width is 0.36 eV. The lowest zero that is sharp, or has little loss, is the plasmon at 12.05 eV.", "Up to 8 eV, the mean ε₂ of the transitions between bands has a local peak of 6.5 at 3.0 eV. It is already over 1 at 0.3 eV, the lowest energy that is looked at, so no onset is given. A clear window, in which it stays under 1 just above the plasmon, is looked for only where the plasmon lies under 5 eV.", "At 633 nm, by axis, ε is 2.7 + 1.5i along b, 6.0 + 2.9i along c and 6.9 + 3.5i along a. Depending on the polarisation, the reflectance runs from 9 to 24%, a contrast of 15 points.", "Between 0.5 and 5 eV, a small sphere of it in water absorbs with its most prominent peak at 1.19 eV, where its cross-section for each volume is 22 μm² per μm³ and ε is −2.0 + 3.6i for the polarisation that absorbs most. By 5 eV that cross-section has risen further, to 38. The sphere's plasmon needs ε₁ near −3.5 and a small ε₂.", "From 1.07 eV to 1.69 eV, ε₁ is negative for one polarisation and positive for another. But to count as hyperbolic it has to be larger in size than ε₂ in both, and no such range is 0.05 eV wide. Within that stretch it comes nearest at 1.21 eV, where ε is −2.9 + 5.2i along b and 1.9 + 3.4i along a.", "The order of its spins splits polarisations that the structure makes alike, so its contrast between polarisations and any hyperbolic range may owe something to that order, and aren't given as values.", "The remaining notes are on the crystal's structure and ground state.", "The magnetic order is undecided, since the lowest states are too close to rank with confidence.", "The crystal comes out as a metal with its U, which suits insulators: a U favours moments, and an order of charges or orbitals that would open a gap can be missed.", "The ground state leaves out spin–orbit coupling, which is strong on Ru, and can change or remove the moments, and with them the order and any gap."]}, "run_times": {"this_property": ["Our DFT code, r²SCAN+U single point with independent-particle optics (20 atoms, 500 k-points, 96 empty bands, spin-polarised): 4.8 h on 16 vCPUs (AMD EPYC)."]}}